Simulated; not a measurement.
{"material": "amorphous Sb₄₀Se₅₅S₅", "nominal_atomic_percent": {"S": 5.0, "Sb": 40.0, "Se": 55.0}, "how_its_cells_were_made": "A learned potential (a NEP) cooled 6 melts of about 100 atoms (starting temperature 1200 K) at 0.7 to 6.3 K/ps, under 0.3 GPa, and another, PET-MAD, annealed them. VASP, in r²SCAN+rVV10 without spin, then relaxed each glass's atoms and volume at 0 K. The melts were cooled under a load, which was chosen to bring six trial glasses near their measured densities. So fast a quench leaves more disorder than a real glass has, and the composition may really crystallise or unmix.", "cell": "Number 3 of 6. One cell's values scatter about the glass's.", "atoms_in_the_cell": {"S": 5, "Sb": 40, "Se": 55}, "structure": {"method": "A learned potential's quench, last relaxed in r²SCAN+rVV10 by our DFT code.", "cubic_cell_side_angstrom": 14.373, "positions_angstrom": {"S": [[7.87, 12.11, 9.33], [11.04, 3.72, 14.21], [11.03, 14.27, 12.83], [5.05, 7.28, 2.55], [9.65, 7.16, 0.85]], "Sb": [[12.73, 12.58, 2.58], [2.63, 0.95, 2.6], [2.06, 1.07, 6.61], [9.13, 8.12, 8.63], [7.14, 8.49, 0.63], [8.29, 4.77, 6.44], [8.82, 4.89, 13.78], [12.9, 1.2, 13.91], [11.83, 2.23, 3.96], [11.83, 5.4, 1.68], [5.49, 12.01, 2.31], [1.23, 5.13, 13.08], [9.06, 8.05, 4.89], [5.58, 9.64, 7.49], [4.8, 11.12, 11.11], [7.68, 1.32, 0.46], [9.01, 11.78, 0.39], [3.32, 8.96, 2.19], [9.09, 13.73, 3.78], [4.76, 5.54, 0.79], [10.9, 8.19, 13.33], [8.1, 14.12, 10.88], [12.21, 4.71, 11.46], [13.86, 8.82, 1.68], [0.47, 10.88, 9.61], [1.64, 9.16, 6.19], [6.02, 3.37, 9.25], [2.23, 1.45, 12.8], [1.94, 12.38, 4.39], [12.35, 12.2, 12.59], [5.27, 13.98, 8.41], [1.92, 10.06, 13.06], [12.79, 14.16, 6.69], [4.04, 5.22, 6.21], [13.86, 6.01, 4.76], [11.17, 3.28, 8.25], [9.09, 13.28, 7.53], [12.59, 10.23, 7.9], [2.17, 4.23, 9.62], [6.0, 2.88, 3.33]], "Se": [[3.7, 3.96, 3.76], [4.49, 10.36, 4.14], [14.18, 10.71, 3.88], [6.86, 6.87, 5.75], [12.59, 5.33, 8.93], [2.71, 12.81, 1.78], [7.19, 4.8, 2.07], [14.37, 2.08, 11.66], [5.12, 1.78, 1.09], [14.1, 8.03, 7.5], [4.0, 14.25, 5.38], [13.74, 13.2, 10.39], [11.17, 9.29, 9.84], [5.52, 14.36, 11.01], [7.33, 13.03, 5.67], [14.07, 9.61, 11.73], [8.13, 4.91, 9.04], [2.64, 12.35, 12.01], [3.43, 8.16, 7.78], [12.31, 7.76, 3.53], [4.9, 10.32, 0.37], [1.09, 6.33, 10.76], [1.67, 4.49, 6.95], [13.46, 2.14, 7.53], [8.0, 10.8, 2.56], [1.23, 2.17, 0.72], [11.92, 10.38, 0.9], [9.8, 1.27, 5.44], [14.24, 13.25, 14.03], [6.96, 13.28, 14.03], [0.35, 0.15, 3.88], [9.94, 6.25, 11.63], [10.93, 2.59, 10.72], [5.71, 3.11, 6.66], [3.43, 3.77, 12.39], [1.82, 7.27, 4.37], [3.17, 1.08, 8.98], [10.95, 12.03, 4.43], [11.16, 0.7, 1.95], [4.48, 5.46, 9.29], [6.21, 6.74, 13.26], [13.2, 7.07, 13.99], [7.72, 2.49, 12.59], [9.01, 9.89, 6.71], [8.2, 9.96, 13.05], [8.44, 1.16, 8.68], [2.43, 6.98, 0.09], [10.46, 6.53, 6.51], [10.28, 4.21, 3.55], [11.79, 13.2, 8.97], [6.52, 8.76, 9.68], [14.18, 4.43, 2.72], [0.78, 13.11, 7.19], [4.0, 11.64, 8.58], [3.57, 8.88, 11.48]]}}, "density": {"method": "The volume that VASP's r²SCAN+rVV10 gave after the learned potential's quench.", "known_error": "It was about 4% under the measured density in 32 chalcogenide glasses and films.", "g_per_cm3": 5.24}, "thermal_conductivity": {"method": "Calculated by the harmonic theory of Allen and Feldman, in r²SCAN+rVV10 without spin, by our plane-wave PAW DFT code. That relaxed the cell's atoms again at its volume, to 0.003 eV/Å, and found its force constants by perturbation theory, at 300 eV and Γ. They were interpolated to 4×4×4 wavevectors, with the long-ranged forces of the Born charges. A mode's diffusivity sums its couplings to the others by the heat flux, and we gave that sum's delta function a Gaussian's standard deviation of 0.34 meV, which is four spacings of the lower half of the modes. The modes have Bose–Einstein statistics, and the structure is frozen at every temperature. Anharmonicity, the long free paths of sound waves, any electrons' heat and a film's interfaces are left out.", "known_error": "It usually reads low, and it failed its check on changes. For about 35 chalcogenide glasses and films at room temperature, it gave a median of about 0.75 of the measured value, and 0.6 to 1.15 for eight in ten. Most bulk selenides read about 0.7, as did Ge₂Sb₂Te₅, the best-measured film, while one laboratory's films and two Te-rich glasses mostly read high. It followed the changes among bulk Ge–Ga–Se glasses, but among like tellurides it did worse than assuming none. Other temperatures are unchecked, and many such glasses soften or crystallise below 600 K.", "cautions": ["Some of these results are doubtful; see the notes after them."], "at_300_k_w_per_m_k": 0.193, "along_x_y_and_z_at_300_k_w_per_m_k": [0.198, 0.201, 0.18], "by_temperature_w_per_m_k": {"100 K": 0.171, "150 K": 0.184, "200 K": 0.189, "250 K": 0.191, "300 K": 0.193, "400 K": 0.194, "500 K": 0.195, "600 K": 0.196}, "notes_on_the_results": {"cautions": ["In this cell, some interpolated modes away from Γ are imaginary, and are left out."]}}, "dielectric_response": {"method": "Perturbation theory in r²SCAN+rVV10 by our DFT code, on one shifted k-point, with the ions' part from the harmonic modes at Γ. One soft mode can dominate that part in a cell.", "known_error": "These weren't checked against measurements, and defect levels in a quenched cell's gap can inflate them. In 99 chalcogenide cells the electronic constant was a median 6% above that of a method in VASP, and the static one 9%.", "electronic_dielectric_constant": 11.2, "static_dielectric_constant": 40.0, "mean_born_charges_e": {"S": -2.61, "Sb": 3.4, "Se": -2.24}}, "notes_on_the_results": {"remarks": ["1 of the 6 melts showed Bragg peaks at first, and ended amorphous only when cooled again, faster."]}, "run_times": ["r²SCAN+rVV10 relaxation, perturbation theory with a field and Allen–Feldman sums in our DFT code (100 atoms): 1,109 s on 16 vCPUs (AMD EPYC)."]}